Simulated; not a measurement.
{"formula": "Hf4AuGaC2", "space_group": "P-6m2", "property": "Mössbauer parameters", "of": {"nucleus": "197Au"}, "method": {"name": "r²SCAN", "program": "dft", "known_error": "Those of linear gold(I) were 11 to 38% too small, and those of square-planar gold(III) up to 1.9 mm/s off, most of all where the measured one is near zero."}, "notes": ["Spin–orbit coupling is left out, which can move the gradients at and beside Hf and Au. In our tests it moved some heavy elements' by next to nothing, and Bi's in Bi₂Se₃ by over half.", "The line was fitted to shifts from −1.47 to +2.45 mm/s, so one outside that range may be further off."], "structure": {"cell": {"a": 3.279, "c": 13.985}, "sites": [["Hf", "2g", 0, 0, 0.3408], ["Hf", "2h", "1/3", "2/3", 0.1598], ["Au", "1a", 0, 0, 0], ["Ga", "1d", "1/3", "2/3", 0.5], ["C", "2i", "2/3", "1/3", 0.2519]], "relaxed_in": "r²SCAN", "starting_structure": "a calculated one from the Open Quantum Materials Database"}, "values": {"sites": {"Au": {"isomer_shift_mm_per_s": null, "quadrupole_splitting_mm_per_s": -4.35, "Vzz_1e21_V_per_m2": -41.0, "asymmetry": 0, "Vzz_axis": "along c"}}}, "ground_state": {"method": "r²SCAN", "program": "dft", "energy_above_hull_meV_per_atom": 51, "magnetic_order": "none"}, "notes_on_the_results": {"notes": ["The parameters are for atoms at rest. Velocities are for the γ ray of 77.3 keV. The splitting has the sign of eQVzz, for the ground level's tabulated quadrupole moment Q of +547 mb (Stone, IAEA, INDC(NDS)-0833, 2021).", "At Au the isomer shift comes out as +5.85 mm/s.", "By Löwdin's projections in the DFT code, Au's d orbitals hold 9.56 electrons, and dxy + dx²−y² − (dxz + dyz)/2 − dz² is +0.09, with z along the axis of Vzz. These counts move charge from anions to cations, so they compare only between sites with like neighbours, and to about 0.03 electron. A positive imbalance makes Vzz more positive, but uneven p orbitals, which aren't counted, often outweigh it.", "The isomer shift is against a source in Pt, from the density at the nucleus by a straight line that is fitted to the measured shifts of 12 sites. It misses those by nearly a fifth of their range, so the shift isn't given as a value."]}, "run_times": {"this_property": ["r²SCAN single point with electric field gradients (8 atoms, 3,750 k-points): 3.0 min on 4 vCPUs (Intel Xeon).", "r²SCAN single point with electric field gradients on a coarser k-mesh as a check (8 atoms, 1,805 k-points): 50 s on 4 vCPUs (Intel Xeon).", "r²SCAN single point (8 atoms, 900 k-points): 47 s on 4 vCPUs (AMD EPYC).", "Together these used 19 vCPU-minutes."]}}